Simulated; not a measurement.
{"formula": "PbSe", "space_group": "Fm-3m", "property": "the electronic and static permittivities, Born charges and optical vibrations at Γ", "method": {"name": "the dielectric response, starting from the crystal as relaxed in RPBE", "program": "our DFT code", "run_in": "RPBE", "as_run": ["Our DFT code calculated the response to a field and the vibrations at Γ by perturbation theory in RPBE, for the relaxed crystal."], "by_quantity": ["birefringence: RPBE, of the electrons alone, at long wavelengths; in size", "refractive index: RPBE, of the electrons alone, at long wavelengths"], "in_general": "Perturbation theory gives the electronic permittivity and, except in most magnets, the Born charges. Where it can't take the ground state's functional, another stands in. Harmonic vibrations give the ions' part. Against measurements, r²SCAN's electronic permittivity was typically 5% off (HSE06's 2%), at worst 31% high or 66% low, and the top frequency 3%. Across 120 crystals, r²SCAN's static permittivity was typically 4% off below 20, and 21% above. Our DFT code gives the electrons' response and force constants. A repeat uses VASP. Our own scripts take slopes where runs give only forces or Berry phases, impose symmetry and sum rules, find the modes, and apply Gonze and Lee's formulas."}, "notes": ["Our DFT code calculated the response to a field and the vibrations at Γ by perturbation theory in RPBE, for the relaxed crystal."], "caution": "Some of these results are doubtful; see the notes after them.", "values": {"electronic_permittivity": 17.96, "static_permittivity": null, "refractive_index": 4.237, "birefringence": 0, "lowest_optical_vibration_at_Γ_in_cm⁻¹": -18, "highest_vibration_at_Γ_without_the_longitudinal_shift_in_cm⁻¹": -18, "highest_vibration_at_Γ_with_the_longitudinal_shift_in_cm⁻¹": 131}, "structure": {"cell": {"a": 6.296}, "sites": [["Pb", "4a", 0, 0, 0], ["Se", "4b", 0.5, 0.5, 0.5]], "relaxed_in": "RPBE", "starting_structure": "a measured one from the Crystallography Open Database"}, "notes_on_the_results": {"notes": ["Electronic permittivity ε∞, with the ions held: 17.96. Well below the gap and above the vibrations, the mean gives a refractive index of 4.237. In RPBE, whose gaps are usually too narrow, the least direct gap is only 0.63 eV, and spin–orbit coupling is left out, so the index and the figures that follow from it may be far off.", "Born charges in e, as means over directions: Pb +4.78, Se −4.78.", "The static permittivity is too unsure to count as a result. A polar vibration, at 18i cm⁻¹, is too near zero to tell whether the crystal would distort, since for such a vibration a real frequency under 20 cm⁻¹ can't be told from an imaginary one. From the electrons and the real vibrations alone, the static permittivity would be 18.0.", "Optical vibrations at Γ, without the longitudinal shift, in cm⁻¹: 18i* (×3). Those marked * are infrared-active. With the field that a long polar wave brings, the highest frequency in any direction is 131 cm⁻¹."], "on_the_method": {"caveats": ["In RPBE, whose gaps are usually too narrow, the least direct gap is only 0.63 eV, and spin–orbit coupling is left out, so the index and the figures that follow from it may be far off.", "The static permittivity is too unsure to count as a result. A polar vibration, at 18i cm⁻¹, is too near zero to tell whether the crystal would distort, since for such a vibration a real frequency under 20 cm⁻¹ can't be told from an imaginary one."]}}, "run_times": {"this_calculation": ["Our DFT code, RPBE DFPT Γ-point phonons, permittivity and Born charges with their ground state (2 atoms, 9×9×9 k-mesh, 10×10×10 k-mesh for the field's response in a reduced basis): 27 s on 4 vCPUs (Intel Xeon).", "Our DFT code, RPBE DFPT Γ-point phonons with their ground state (2 atoms, 13×13×13 k-mesh): 23 s on 4 vCPUs (Intel Xeon).", "Together these used 3.3 vCPU-minutes."]}}